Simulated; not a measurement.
{"formula": "WOCl4", "space_group": "I4", "property": "relaxed structure and ground state", "method": {"name": "HSEsol", "program": "dft", "in_general": "The crystal is relaxed with density functional theory in a plane-wave PAW code, using HSEsol, a hybrid of PBEsol with a quarter of exact exchange at short range, with spin. DFT starts from a learned potential's guess (PET-MAD or PET-OMat) where that lies near the starting structure, and from the starting structure too where the guess goes far. A few collinear magnetic orders are tried wherever a moment survives, and the relaxation keeps the starting symmetry unless such an order lowers it. All this is at 0 K, for perfectly ordered crystals, without zero-point energy, spin–orbit coupling, a Hubbard U or long-range dispersion forces. Here r²SCAN relaxes each crystal first and searches its magnetic orders. HSEsol then relaxes it again on a coarser k-mesh, and its energy is corrected to the usual mesh by the change that r²SCAN shows between the two. In HSE06, where we tested it, that leaves an error of about 2 meV per atom in an insulator, and up to 20 in a metal. Where both functionals give a crystal no moments and a gap of over 0.15 eV, and r²SCAN shows that the coarser mesh displaces its structure, that is corrected in the same way.", "caveats": ["HSEsol keeps HSE06's screening length, which HSE06's authors chose partly by its agreement with 13 solids' measured band gaps, and this crystal may have been among them."]}, "structure": {"cell": {"a": 8.928, "c": 3.902}, "sites": [["W", "2a", 0, 0, 0], ["O", "2a", 0, 0, 0.4388], ["Cl", "8c", 0.0633, 0.7559, 0.9206]], "relaxed_in": "HSEsol", "starting_structure": "a measured one from the Crystallography Open Database", "before_relaxation": {"space_group": "I4", "cell": {"a": 8.48, "c": 3.995}, "sites": [["W", "2a", 0, 0, 0], ["O", "2a", 0, 0, 0.455], ["Cl", "8c", 0.0669, 0.7416, 0.9211]]}}, "values": {"volume_Å3_per_atom": 25.92, "density_g_per_cm3": 3.65, "formation_energy_eV_per_atom": -1.235, "band_gap_eV": 2.96, "least_direct_gap_eV": 3.15, "magnetic_order": "none"}, "measured": ["Measured at an unlisted temperature: a = 8.480 Å and c = 3.995 Å (Hess and Hartung, Zeitschrift für anorganische und allgemeine Chemie 344, 157, 1966; COD 1537407). The relaxed volume is 8.3% larger. In the measured cell, the relaxed fractional coordinates put every atom within 0.13 Å of its measured place."], "notes_on_the_results": {"notes": ["Relaxed WOCl₄: space group I4, 6 atoms in the primitive cell, 25.92 Å³ per atom, 3.65 g/cm³", "Neighbours: W has 2 O at 1.71 and 2.19 Å and 4 Cl at 2.27 Å [WO₂Cl₄ octahedron, uneven bonds, angles 82 to 98°]. O has 2 W at 1.71 and 2.19 Å (180° apart). Cl has 1 W at 2.27 Å. The shortest W–W distance is 3.90 Å.", "The strongest bonds, judged by their lengths, form chains, and the shortest contact between those is Cl–Cl at 3.86 Å.", "Formation energy: −1.235 eV per atom, from bcc W (space group Im-3m), O₂ molecules and Cl₂ molecules.", "Magnetism: no moments.", "r²SCAN had relaxed the crystal to 25.24 Å³ per atom.", "Band gap (HSEsol): 2.96 eV, indirect, from a point near k = (0.07, 0.93, 0.33) to Γ. The least direct gap is 3.15 eV, at a point near k = (0.07, 0.2, 0.04). On this structure r²SCAN's gap is 2.20 eV, and its least direct gap is 2.39 eV. Here k is in the reciprocal axes of the conventional cell."]}, "run_times": {"this_calculation": ["r²SCAN single point, 3 runs (6 atoms): from 4 s (45 k-points) to 10 s (81 k-points, spin-polarised) on 4 vCPUs (AMD EPYC), summing to 19 s.", "r²SCAN relaxation (6 atoms, 81 k-points, 10 steps): 38 s on 4 vCPUs (Intel Xeon).", "r²SCAN relaxation (6 atoms, 320 k-points, 2 steps): 4 s on 16 vCPUs (AMD EPYC).", "HSEsol relaxation (6 atoms, 45 k-points, 8 steps): 2.1 min on 16 vCPUs (Intel Xeon).", "r²SCAN single point with band energies, 2 runs (6 atoms, 81 k-points): 7 s (bands at 28 k-points) and 15 s (bands at 80 k-points) on 4 vCPUs.", "HSEsol single point with band energies (6 atoms, 81 k-points, bands at 3 k-points): 23 s on 16 vCPUs (AMD EPYC).", "Together these used 47 vCPU-minutes."]}}